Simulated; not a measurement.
{"formula": "CaZnGe2O6", "space_group": "C2/c", "property": "self-trapping of a carrier as a small polaron", "of": {"carrier": "electron"}, "method": {"name": "r²SCAN supercell at one k-point, searched from several distortions in PBEsol, with the carrier's self-interaction avoided by taking its energy from an orbital of the distorted, neutral cell and its forces from a run with a twentieth of it, and corrected for the cell's size", "program": "VASP 6.6.1, with our DFT code for the permittivities, and pydefect 0.10.1 for the correction", "known_error": "In 34 cases in oxides and halides, of which only three were free holes, it agreed with measurement on whether a carrier traps itself."}, "notes": ["A starting distortion around a single atom was calculated for Ge, and for no other element.", "The remaining notes are on the crystal's structure and ground state.", "The gap in r²SCAN is typically 20 to 30% too narrow, by our tests."], "values": {"trapping_energy_eV": 0.0}, "structure": {"cell": {"a": 10.173, "b": 8.958, "c": 5.434, "beta": 105.26}, "sites": [["Ca", "4e", 0, 0.1956, 0.25], ["Zn", "4e", 0, 0.5916, 0.25], ["Ge", "8f", 0.2157, 0.0986, 0.7732], ["O", "8f", 0.1085, 0.4076, 0.1343], ["O", "8f", 0.1372, 0.2631, 0.6564], ["O", "8f", 0.1413, 0.0294, 0.0153]], "relaxed_in": "r²SCAN", "starting_structure": "a measured one from the Crystallography Open Database"}, "ground_state": {"method": "r²SCAN", "program": "our DFT code", "energy_above_hull_meV_per_atom": 10, "magnetic_order": "none"}, "notes_on_the_results": {"notes": ["The supercell has 80 atoms, and its images lie 10.2 Å apart. In that cell, at one mean-value k-point, away from Γ, VASP relaxed two starting distortions with PBEsol, and then with r²SCAN the lowest that stayed localised and the likeliest that didn't. In r²SCAN, at that k-point, the undistorted cell's lowest empty orbital is 59% on O, 28% on Ge and 11% on Zn, counting only what lies within spheres about the atoms, which would miss much of it if it is s-like. The electron's level is the energy of the lowest empty orbital of the distorted, neutral cell.", "A localised electron is only metastable, and costs 0.46 eV more than a free one at the conduction-band bottom. So the trapping energy is given as 0. Its level lies 1.22 eV below that edge, and the distortion costs 1.68 eV.", "27% of its orbital is on one Ge, with 46% in all on four O nearby. The Ge's 4 bonds to O, of 1.73 to 1.83 Å, lengthen by between 0.07 and 0.12 Å. The Ge moves 0.28 Å relative to those neighbours.", "These energies already include pydefect's correction for the cell's small size, mostly for the ions' polarisation beyond it. It lowers the electron's energy by 0.37 eV and deepens its level by 0.73 eV, but those parts depend on the supercell, and only the totals belong to the crystal. The correction uses a high-frequency permittivity of 3.4 to 3.6 by axis, and a static permittivity of 9.9 to 10.4 by axis."]}, "run_times": {"this_property": ["Our DFT code, r²SCAN single point (20 atoms, 45 k-points): 20 s on 4 vCPUs (Intel Xeon Platinum 8488C).", "Our DFT code, r²SCAN DFPT Γ-point phonons, permittivity and Born charges with their ground state (20 atoms, 45 k-points, further k-points of its own for the field's response): 44 s on 16 vCPUs (AMD EPYC).", "pydefect, finite-size charge corrections, 2 runs: 4 s each on 4 vCPUs (AMD EPYC)."]}}